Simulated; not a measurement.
{"formula": "Ba3Sb2O", "space_group": "Pbam", "property": "point defect", "of": {"defect": "Sb vacancy", "site": ["Sb", "4h", 0.1121, 0.9785, 0.5]}, "method": {"name": "r²SCAN+rVV10 supercell at one k-point, searched from several starting structures in PBEsol, corrected for its size, and set against HSE06's band edges", "program": "VASP 6.6.1, with our DFT code for the band edges and the permittivity, and pydefect 0.10.1 for the correction"}, "notes": ["Charges from +3 to −1 were calculated, in a supercell of 48 atoms whose images lie 10.2 Å apart. There, at one mean-value k-point, away from Γ, VASP relaxed 14 defect structures with PBEsol, and then, with r²SCAN+rVV10, the best at each charge that the defect held. A relaxation stops, often at its first step in the second functional, once it is predicted to gain under 4 meV more in the first or 8 meV in the second, and that gain is counted. One that runs out of steps may have up to 50 meV left. The size correction (after Kumagai and Oba) uses a static permittivity of 15.3 to 17.3 by axis. Of two sites it is on the one that is lowest at a charge of +1, by 0.31 eV in PBEsol. Its other charges were started only there, and on another site its levels may differ.", "O₂ is taken as no richer than at 1000 K and 1 bar, and all else is at 0 K.", "The remaining notes are on the crystal's structure and ground state.", "Without spin–orbit coupling, a narrow gap in r²SCAN+rVV10 of a compound of Sb, Te, Hg or Tl can be too wide as well as too narrow."], "caution": "Some of these results are doubtful; see the notes after them.", "structure": {"cell": {"a": 12.45, "b": 12.689, "c": 5.087}, "sites": [["Ba", "4g", 0.0289, 0.1734, 0], ["Ba", "4g", 0.1812, 0.5157, 0], ["Ba", "4h", 0.2445, 0.7391, 0.5], ["Sb", "4h", 0.0121, 0.3879, 0.5], ["Sb", "4h", 0.1121, 0.9785, 0.5], ["O", "4g", 0.2299, 0.1942, 0]], "relaxed_in": "r²SCAN+rVV10", "starting_structure": "a measured one from the Crystallography Open Database"}, "values": {"host_band_gap_eV": 0.95, "stable_charges": [1, 0], "further_charges_may_be_stable": true, "transition_levels": [{"charges": "+1/0", "above_valence_band_eV": null, "below_conduction_band_eV": null}], "formation_energy_with_fermi_level_at_valence_band_top_eV": {"+1": 0.49, "0": null}, "formation_energy_with_fermi_level_in_mid_gap_eV": 0.97, "growth_for_these_energies": {"favours_the_defect": "most", "chemical_potentials_from_elements_at_0_K_eV": {"Sb": -0.55}, "in_equilibrium_with": ["solid BaO from the Materials Project", "solid Ba₄Sb₂O (structure by analogy)"]}, "opposite_growth": {"chemical_potentials_from_elements_at_0_K_eV": {"Sb": -0.26}, "in_equilibrium_with": ["solid Ba₃Sb₄O from the Materials Project"], "adds_to_formation_energy_eV": 0.29}, "unpaired_electrons": {"+1": 0, "0": 1}}, "ground_state": {"method": "r²SCAN+rVV10", "program": "our DFT code", "energy_above_hull_meV_per_atom": 0, "magnetic_order": "none"}, "notes_on_the_results": {"notes": ["Aligned by the mean electrostatic potential, HSE06's valence-band top lies 0.20 eV below r²SCAN+rVV10's, and its conduction-band bottom 0.17 eV above r²SCAN+rVV10's, whose gap is 0.59 eV with the supercell's settings. These values leave out spin–orbit coupling, which narrows the ground state's gap by 0.05 eV. Unless it is said below, a deep level stays put while those edges move, so its depth changes by that edge's shift.", "It isn't known whether the defect can turn negative.", "At a charge of +1, its nearest Sb (at first 2.84 Å away) moves about 0.7 Å inwards, and its nearest Ba (at first 3.46 Å away) moves about 0.25 Å inwards. At a charge of 0 the defect has the localised electron. It is shared by two Sb that were already bonded, and hold 26% of its orbital each. Their bond lengthens from 2.86 to 3.18 Å. The first Sb's 8 bonds to Ba, of 3.52 to 3.78 Å, change by between −0.13 and +0.01 Å.", "The following capture's numbers are only for information, and aren't settled, since the energy of one of its two charges isn't. At a charge of 0 the defect can capture a hole from the valence-band top, which frees 0.71 eV. The atoms then move, by 4.4 amu^½ Å in mass-weighted distance, and give 0.42 eV to phonons, so the emission peaks at 0.28 eV. Of that relaxation, 0.08 eV is the correction for the cell's size, mostly for the ions' polarisation beyond it. The motion and its forces are only those within the cell. By the forces that set off that motion, the phonons' mean energy is 18 meV, and so the Huang–Rhys factor is 24. That makes the band 0.20 eV wide at half its height in the cold, and 0.35 eV at 300 K. The two states' parabolas cross 0.05 eV up, which is the classical barrier to capture without light. Any error in HSE06's gap passes into these energies.", "At a charge of 0 the electron is loosely trapped. In our tests such ones came out up to 1.1 eV deeper than in HSE06, so that charge's energy and levels aren't settled.", "These numbers aren't settled, and are only for information. With the Fermi level at the valence-band top, the formation energy came out at 1.20 eV at a charge of 0. A localised carrier's energy is from an orbital of the distorted cell without it, and moves with its band edge from r²SCAN to HSE06. Counted from the valence-band top, the runs put the level (+1/0) at 0.71 eV."], "on_the_method": {"known_error": "This sort of defect wasn't checked systematically, but donors' levels deeper than 0.1 eV were 0.4 eV from measured ones on average, and anion vacancies' 0.6 eV; formation energies were 0.5 eV off for Schottky and Frenkel pairs, nearly all in halides, and a like calculation of neutral oxygen vacancies was 0.8 eV off."}}, "run_times": {"this_property": ["Our DFT code, r²SCAN single point (24 atoms, 12 k-points): 23 s on 4 vCPUs (AMD EPYC).", "Our DFT code, r²SCAN single point (24 atoms, 72 k-points): 17 s on 16 vCPUs (AMD EPYC).", "Our DFT code, r²SCAN single point with band energies, 4 runs (24 atoms, 32 k-points): from 22 s (bands at 34 k-points) to 46 s (bands at 67 k-points) on 16 vCPUs (AMD EPYC), summing to 1.9 min.", "Our DFT code, HSE06 single point with band energies (24 atoms, 8 k-points, bands at 4 k-points): 3.8 min on 32 vCPUs (AMD EPYC).", "Our DFT code, r²SCAN single point with band energies (24 atoms, 32 k-points, bands at 4 k-points): 16 s on 16 vCPUs (AMD EPYC).", "Our DFT code, r²SCAN DFPT Γ-point phonons, permittivity and Born charges with their ground state (24 atoms, 72 k-points, further k-points of its own for the field's response): 7.5 min on 16 vCPUs (AMD EPYC).", "pydefect, finite-size charge corrections, 22 runs: 2 to 5 s each on 4 vCPUs, summing to 62 s.", "Its runs, timed or not, include those on the perfect crystal, and any on an element, but not those behind its hull of competing phases."]}}